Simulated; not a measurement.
{"formula": "BaPd2As2", "space_group": "I4/mmm", "property": "relaxed structure and ground state", "method": {"name": "BEEF-vdW", "program": "VASP 6.6.1", "in_general": "The crystal is relaxed with density functional theory in VASP, a plane-wave PAW code, using BEEF-vdW, a nonlocal van der Waals functional that was trained on molecules, solids and surfaces, with spin. DFT starts from a learned potential's guess (PET-MAD or PET-OMat) where that lies near the starting structure, and from the starting structure too where the guess goes far. A few collinear magnetic orders are tried wherever a moment survives, and the relaxation keeps the starting symmetry unless such an order lowers it. All this is at 0 K, for perfectly ordered crystals, without zero-point energy, spin–orbit coupling or a Hubbard U. VASP gives the energies, forces and stresses, and our own optimiser moves the atoms and the cell, with the stress corrected for the finite cutoff."}, "values": {"volume_Å3_per_atom": 22.11, "density_g_per_cm3": 7.51, "formation_energy_eV_per_atom": -0.735, "band_gap_eV": 0.0, "magnetic_order": "none"}, "structure": {"cell": {"a": 4.583, "c": 10.527}, "sites": [["Ba", "2a", 0, 0, 0], ["Pd", "4d", 0, 0.5, 0.25], ["As", "4e", 0, 0, 0.3715]], "relaxed_in": "BEEF-vdW", "starting_structure": "a calculated one from the Materials Project", "before_relaxation": {"space_group": "I4/mmm", "cell": {"a": 4.531, "c": 10.696}, "sites": [["Ba", "2a", 0, 0, 0], ["Pd", "4d", 0, 0.5, 0.25], ["As", "4e", 0, 0, 0.3681]]}}, "notes_on_the_results": {"notes": ["Relaxed BaPd₂As₂: space group I4/mmm, 5 atoms in the primitive cell, 22.11 Å³ per atom, 7.51 g/cm³", "Neighbours: Ba has 8 Pd at 3.49 Å and 8 As at 3.51 Å [2 more As at 3.91 Å]. Pd has 4 As at 2.62 Å, 4 Pd at 3.24 Å and 4 Ba at 3.49 Å [PdAs₄ tetrahedron, angles 104 to 122°]. As has 4 Pd at 2.62 Å, 1 As at 2.71 Å and 4 Ba at 3.51 Å.", "Formation energy: −0.735 eV per atom, from bcc Ba (space group Im-3m), fcc Pd (space group Fm-3m, ferromagnetic in BEEF-vdW, unlike the real metal) and grey As (space group R-3m).", "Magnetism: no moments. No lower state came from starting with parallel spins.", "Band gap (BEEF-vdW): none, so it is a metal. The density of states at the Fermi level, averaged over about 0.1 eV, is 0.46 per eV per atom."]}, "run_times": {"this_calculation": ["The learned potential PET-MAD, first guess at the structure, which DFT may not use (5 atoms): 16 s on 4 vCPUs (Intel Xeon).", "VASP, BEEF-vdW single point, 4 runs (5 atoms): from 30 s (75 k-points, spin-polarised, light settings) to 62 s (400 k-points) on 16 vCPUs, summing to 3.0 min.", "The learned potential PET-OMat, finite-difference Hessian to precondition DFT's relaxation, 2 runs (5 atoms): 8 to 10 s each on 4 vCPUs (Intel Xeon).", "VASP, BEEF-vdW relaxation, 2 runs (5 atoms): 3.0 min (200 k-points, 5 steps) and 3.2 min (400 k-points, 3 steps) on 16 vCPUs (AMD EPYC).", "VASP, BEEF-vdW single point with band energies (5 atoms, 400 k-points, bands at 111 k-points): 99 s on 16 vCPUs (AMD EPYC).", "Together these used 2.9 vCPU-hours."]}}